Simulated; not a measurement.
{"material": "Pnma IrSi(011) on I4/mmm Hf₃Te₂(001)", "family": "joints between two conductors", "design": {"substrate": "Hf3Te2", "film": "IrSi", "fit": 1}, "method": "One abrupt interface between two stoichiometric slabs in vacuum, at 0 K, with the film strained to the substrate. Indices are on the axes of each space group's standard setting. Each crystal was relaxed beforehand in r²SCAN+rVV10 in VASP. The learned potential PET-MAD ranked its faces and endings, and with D3 chose the arrangement, and but for magnetic metals and some other magnets set the film's thinning and inner displacements and each slab's far face, which DFT holds as they are. r²SCAN+rVV10 in our DFT code (PAW, 480 eV, dipole correction) relaxed up to 6 Å on each side of the interface, and the same atoms of each slab alone, for up to three pairs of endings. The values are those of the pair with the highest work of separation less the cost of its two cuts, which is the potential's less what the bare slabs gain in DFT.", "check_against_measurements": {"summary": "The works were compared with published values for 30 pairs. The 6 pairs of solid elements, whose values rest on estimated surface energies, were 0.27 J/m² off (root mean square), but the 24 of a metal on a carbide, nitride or boride, mostly measured as liquid drops and then raised by 28% (the median by which the solid metals' calculated surface energies exceed their liquids' measured surface tensions), were 1.3 J/m² too high on average, and their differences hardly beat predicting none (1.15 against 1.26 J/m²). The work functions of 41 faces, nearly all of elements, were 0.31 eV off, and 0.11 eV too low on average. Works between other compounds, and the distance, are unchecked. About a fifth of the library was added after this comparison: most of its magnets, ordered alloys and semimetals, every crystal of over 24 atoms, and those with Pr, Nd or a noble gas.", "properties": {"work of separation": {"bar": "missed, with an error in a change of 1.18 J/m², against a bar of 0.45 and 1.44 for predicting no change", "least_change_taken_as_resolved": "1.45 J/m²"}, "contact potential": {"bar": "missed, with an error in a change of 0.41 eV, against a bar of 0.30 and 0.82 for predicting no change", "least_change_taken_as_resolved": "0.45 eV"}}}, "warnings": ["Nothing tests how far the two crystals would react in time, or whether this interface could be grown. Other faces, endings or oxygen contents can give very different values."], "substrate": {"formula": "Hf3Te2", "space_group": "I4/mmm", "lattice_lengths_A": [3.68, 3.68, 18.276], "face": "(001)", "cells_in_the_ending": 1, "outer_planes_before_relaxing": "Te, Hf at 1.3 Å", "on_the_relaxed_bare_face": "each element's outermost atom lies at a depth of 0.0 Å for Te and 1.3 Å for Hf", "bare_work_function_eV": 4.04}, "film": {"formula": "IrSi", "space_group": "Pnma", "lattice_lengths_A": [5.529, 3.248, 6.244], "face": "(011)", "cells_in_the_ending": 1, "outer_planes_before_relaxing": "Si₂, Ir₄ at 0.9 Å, Si₂ at 1.8 Å, Si₂ at 2.9 Å", "on_the_relaxed_bare_face": "each element's outermost atom lies at a depth of 0.0 Å for Si and 0.6 Å for Ir", "note": "The lattice lengths are the unstrained crystal's, and the bare levels the strained film's.", "bare_work_function_eV": 4.86}, "fit": "2 cells of IrSi(011) on 6 of Hf₃Te₂(001), with [01-1] along [010], in 81.3 Å² and 124 atoms; the film is strained by +4.6% and −0.2% in the plane and −1.5% along its normal", "values": {"work_of_separation_J_per_m2": 0.62, "shortest_distance_across_A": 2.79, "contact_potential_eV": 0.83}, "standard_errors": {}, "definitions": {"work_of_separation_J_per_m2": "The energy to part the interface into two relaxed slabs, with the film still strained.", "shortest_distance_across_A": "The shortest distance between an atom of the substrate and one of the film.", "contact_potential_eV": "The film's work function less the substrate's, on the bare faces that join."}, "search": ["the learned potential PET-MAD, with D3's dispersion, relaxed 32 placings, and has a work of separation of 0.71 J/m² for this one", "Hf₃Te₂ ends, before relaxing and in one cell of its face, in Te, Hf at 1.3 Å", "IrSi ends, before relaxing and in one cell of its face, in Si₂, Ir₄ at 0.9 Å, Si₂ at 1.8 Å, Si₂ at 2.9 Å"], "other_endings": [], "bonding": "shortest distance across 2.79 Å (Si–Te, the film's atom first); contacts within 1.17 times their covalent radii and 0.7 Å of both atoms' shortest: Si–Te 3.7 per nm² at 2.79–2.90 Å", "structure": {"cell_A": [[7.36, 0.0, 0.0], [0.0, 11.04, 0.0], [0.0, 0.0, 40.96]], "symbols": "Te Hf Hf Hf Te Te Hf Hf Hf Te Te Hf Hf Hf Te Te Hf Hf Hf Te Te Hf Hf Hf Te Te Hf Hf Hf Te Te Hf Hf Hf Te Te Hf Hf Hf Te Te Hf Hf Hf Te Te Hf Hf Hf Te Te Hf Hf Hf Te Te Hf Hf Hf Te Si Si Ir Ir Ir Ir Si Si Si Si Ir Ir Ir Ir Si Si Si Si Ir Ir Ir Ir Si Si Si Si Ir Ir Ir Ir Si Si Si Si Ir Ir Ir Ir Si Si Si Si Ir Ir Ir Ir Si Si Si Si Ir Ir Ir Ir Si Si Si Si Ir Ir Ir Ir Si Si", "substrate_atoms": 60, "positions_from_the_learned_potential_A": [[1.84, 1.84, 6.81], [0.0, 11.04, 8.13], [1.84, 1.84, 9.82], [0.0, 0.0, 11.52], [1.84, 1.84, 12.83], [0.0, 0.0, 15.91], [1.84, 1.84, 17.23], [7.35, 11.01, 18.91], [1.85, 1.87, 20.57], [3.7, 3.65, 21.97], [1.84, 5.52, 6.81], [0.0, 3.68, 8.13], [1.84, 5.52, 9.82], [0.0, 3.68, 11.52], [1.84, 5.52, 12.83], [0.0, 3.68, 15.91], [1.84, 5.52, 17.23], [7.35, 3.73, 18.93], [1.86, 5.53, 20.68], [3.69, 7.39, 21.99], [1.84, 9.2, 6.81], [0.0, 7.36, 8.13], [1.84, 9.2, 9.82], [0.0, 7.36, 11.52], [1.84, 9.2, 12.83], [0.0, 7.36, 15.91], [1.84, 9.2, 17.23], [0.01, 7.34, 18.95], [1.83, 9.17, 20.63], [3.69, 0.02, 21.87], [5.53, 1.84, 6.81], [3.68, 11.04, 8.13], [5.52, 1.84, 9.82], [3.68, 0.0, 11.52], [5.52, 1.84, 12.83], [3.68, 0.0, 15.91], [5.52, 1.84, 17.23], [3.67, 11.01, 18.91], [5.53, 1.85, 20.57], [0.0, 3.66, 21.93], [5.53, 5.52, 6.81], [3.68, 3.68, 8.13], [5.52, 5.52, 9.82], [3.68, 3.68, 11.52], [5.52, 5.52, 12.83], [3.68, 3.68, 15.91], [5.52, 5.52, 17.23], [3.68, 3.72, 18.93], [5.51, 5.55, 20.65], [0.02, 7.35, 22.03], [5.53, 9.2, 6.81], [3.68, 7.36, 8.13], [5.52, 9.2, 9.82], [3.68, 7.36, 11.52], [5.52, 9.2, 12.83], [3.68, 7.36, 15.91], [5.52, 9.2, 17.23], [3.68, 7.36, 18.95], [5.54, 9.17, 20.64], [0.01, 0.03, 21.9], [2.18, 8.1, 34.15], [5.87, 7.39, 34.15], [4.28, 9.14, 33.55], [0.6, 0.83, 33.54], [0.08, 9.06, 33.33], [3.76, 6.43, 33.34], [2.19, 10.19, 32.77], [5.87, 10.81, 32.77], [3.66, 8.07, 31.56], [7.34, 7.42, 31.55], [5.75, 9.12, 30.82], [2.07, 0.84, 30.83], [1.61, 9.14, 30.62], [5.28, 6.35, 30.62], [3.69, 10.15, 29.87], [0.01, 10.86, 29.87], [5.06, 8.07, 28.78], [1.38, 7.4, 28.78], [7.14, 9.11, 28.08], [3.45, 0.85, 28.08], [3.01, 9.11, 27.86], [6.68, 6.36, 27.85], [5.09, 10.17, 27.12], [1.41, 10.83, 27.13], [6.58, 8.04, 25.91], [2.89, 7.42, 25.91], [1.32, 9.19, 25.35], [5.02, 0.77, 25.37], [4.5, 9.09, 25.14], [0.8, 6.38, 25.04], [6.58, 10.16, 24.49], [2.91, 10.84, 24.5], [2.18, 2.58, 34.15], [5.87, 1.87, 34.15], [4.28, 3.62, 33.55], [0.6, 6.35, 33.54], [0.08, 3.54, 33.33], [3.76, 0.91, 33.34], [2.19, 4.67, 32.77], [5.87, 5.29, 32.77], [3.66, 2.55, 31.56], [7.34, 1.9, 31.55], [5.75, 3.6, 30.82], [2.07, 6.36, 30.83], [1.61, 3.61, 30.62], [5.28, 0.83, 30.62], [3.69, 4.63, 29.87], [0.01, 5.34, 29.87], [5.06, 2.56, 28.78], [1.38, 1.9, 28.78], [7.12, 3.6, 28.07], [3.44, 6.37, 28.07], [3.0, 3.6, 27.85], [6.69, 0.85, 27.86], [5.07, 4.65, 27.09], [1.39, 5.34, 27.08], [6.57, 2.55, 25.91], [2.91, 1.9, 25.91], [1.33, 3.67, 25.37], [4.99, 6.29, 25.32], [4.47, 3.58, 25.09], [0.82, 0.87, 25.16], [6.58, 4.62, 24.47], [2.89, 5.33, 24.46]], "relaxed_positions_A": [[1.84, 1.84, 6.81], [0.0, 11.04, 8.13], [1.84, 1.84, 9.82], [0.0, 0.0, 11.52], [1.84, 1.84, 12.83], [0.0, 0.0, 15.91], [1.84, 1.84, 17.23], [7.34, 11.04, 18.95], [1.82, 1.86, 20.67], [3.68, 3.67, 22.01], [1.84, 5.52, 6.81], [0.0, 3.68, 8.13], [1.84, 5.52, 9.82], [0.0, 3.68, 11.52], [1.84, 5.52, 12.83], [0.0, 3.68, 15.91], [1.84, 5.52, 17.23], [7.34, 3.7, 18.94], [1.84, 5.53, 20.66], [3.67, 7.38, 22.01], [1.84, 9.2, 6.81], [0.0, 7.36, 8.13], [1.84, 9.2, 9.82], [0.0, 7.36, 11.52], [1.84, 9.2, 12.83], [0.0, 7.36, 15.91], [1.84, 9.2, 17.23], [-0.01, 7.35, 18.95], [1.82, 9.18, 20.65], [3.66, 0.01, 21.96], [5.53, 1.84, 6.81], [3.68, 11.04, 8.13], [5.52, 1.84, 9.82], [3.68, 0.0, 11.52], [5.52, 1.84, 12.83], [3.68, 0.0, 15.91], [5.52, 1.84, 17.23], [3.66, 11.05, 18.93], [5.51, 1.85, 20.66], [-0.02, 3.7, 22.0], [5.53, 5.52, 6.81], [3.68, 3.68, 8.13], [5.52, 5.52, 9.82], [3.68, 3.68, 11.52], [5.52, 5.52, 12.83], [3.68, 3.68, 15.91], [5.52, 5.52, 17.23], [3.67, 3.67, 18.95], [5.5, 5.54, 20.64], [0.0, 7.35, 22.03], [5.53, 9.2, 6.81], [3.68, 7.36, 8.13], [5.52, 9.2, 9.82], [3.68, 7.36, 11.52], [5.52, 9.2, 12.83], [3.68, 7.36, 15.91], [5.52, 9.2, 17.23], [3.66, 7.37, 18.95], [5.51, 9.18, 20.66], [-0.01, 0.0, 21.98], [2.31, 8.07, 34.32], [5.99, 7.36, 34.32], [4.41, 9.11, 33.71], [0.73, 0.8, 33.7], [0.2, 9.03, 33.5], [3.88, 6.4, 33.51], [2.31, 10.16, 32.94], [5.99, 10.78, 32.94], [3.79, 8.04, 31.72], [7.46, 7.39, 31.72], [5.87, 9.1, 30.99], [2.19, 0.81, 31.0], [1.73, 9.11, 30.79], [5.41, 6.32, 30.78], [3.81, 10.12, 30.04], [0.13, 10.83, 30.03], [5.18, 8.05, 28.94], [1.5, 7.37, 28.94], [7.27, 9.09, 28.23], [3.59, 0.81, 28.24], [3.11, 9.08, 28.03], [6.78, 6.34, 28.03], [5.21, 10.12, 27.29], [1.54, 10.81, 27.29], [6.76, 8.02, 26.05], [3.07, 7.41, 26.06], [1.5, 9.16, 25.51], [5.2, 0.74, 25.54], [4.68, 9.05, 25.27], [0.99, 6.36, 25.23], [6.77, 10.15, 24.68], [3.09, 10.8, 24.68], [2.31, 2.55, 34.32], [5.99, 1.84, 34.32], [4.41, 3.59, 33.71], [0.73, 6.32, 33.7], [0.2, 3.51, 33.5], [3.88, 0.88, 33.51], [2.31, 4.64, 32.94], [5.99, 5.26, 32.94], [3.79, 2.52, 31.72], [7.46, 1.87, 31.72], [5.87, 3.58, 30.99], [2.19, 6.33, 31.0], [1.73, 3.59, 30.79], [5.41, 0.8, 30.78], [3.81, 4.6, 30.04], [0.13, 5.31, 30.03], [5.18, 2.54, 28.94], [1.5, 1.85, 28.95], [7.26, 3.57, 28.23], [3.58, 6.33, 28.23], [3.1, 3.57, 28.05], [6.79, 0.82, 28.04], [5.2, 4.61, 27.27], [1.52, 5.31, 27.28], [6.75, 2.51, 26.06], [3.08, 1.87, 26.06], [1.52, 3.64, 25.54], [5.19, 6.25, 25.49], [4.67, 3.53, 25.26], [1.01, 0.86, 25.3], [6.77, 4.6, 24.67], [3.08, 5.28, 24.72]], "largest_force_eV_per_A": 0.044}, "run_times": ["structure search with the learned potential PET-MAD and D3 (124 atoms): 176 s on 16 vCPUs (AMD EPYC).", "r²SCAN+rVV10 relaxation of a slab in our DFT code, 3 runs (60 to 124 atoms): 52 to 672 s each on 16 vCPUs (AMD EPYC, Intel Xeon).", "r²SCAN+rVV10 single point of a slab in our DFT code, 3 runs (60 to 124 atoms): 47 to 841 s each on 16 vCPUs (AMD EPYC, Intel Xeon)."]}